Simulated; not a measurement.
{"film": "amorphous Ga–Zn oxide (Ga:Zn = 5:1)", "defect": "one added H", "method": "Plane-wave PAW DFT in VASP 6.6.1, with the potentials In_d, Ga_d_GW, Zn, O and H, at 450 eV, in a periodic amorphous cell of about 72 metal atoms, made self-consistent at the one k-point (¼, ¼, ¼). Each run begins with a rough one in PBEsol, which in a charged cell gives a BRMIX warning, as it starts from neutral atoms. Every run is a single point at a structure that r²SCAN relaxed in our DFT code, in a cell that a learned potential had quenched. A defect's structure is a minimum from a search about one site. It needn't be the lowest there, nor its charge the stable one. The cell has one defect for about 100 O, and a uniform background cancels any charge. Its O are matched to the perfect film's by the least movement, which also names any vacant site, and a distance from the defect is from the nearest of that site and its H. The O K edge is the absorption of X-rays by one O's 1s electron, in the dipole approximation, as the mean of three polarisations. The cell is made self-consistent, without spin, with a whole 1s electron or half of one taken from that O and from the cell, in the meta-GGA r²SCAN or LAK. With that density held, the empty levels are found at four special k-points. A line's energy is its level, plus the cost in total energy of the whole hole in the same functional, plus one constant for each method, which puts crystalline ZnO's highest peak at 537.6 eV, the median of seven published spectra, which span 1.1 eV. Lines are Gaussians, 1 eV wide at half height, and there are no vibrations or excitations of a second electron. Everything is for 528 to 548 eV. The edge is where the cross-section first reaches 0.25 Mb, the mean energy is weighted by it, and a peak is a maximum that stands out by 3% of the highest. An initial-state shift is the depth of r²SCAN's 1s level with no hole, less the mean in the perfect cell. For that, the levels of the half of the atoms that lie furthest from the defect are aligned with the perfect cell's. The O is the hydroxyl's, or at a vacancy the one within 4 Å whose level the vacancy changes most, up or down. It's compared with the O at the same site of the perfect film. A film's spectrum would be the mean over all its O. The initial-state shifts aren't corrected for the charged defect's periodic images or background. In, Ga and Zn count as bonded to O within 2.65, 2.35 and 2.5 Å, and to H within 2.45, 2.2 and 2.25, and H to O within 1.3.", "film's_making": "The film is modelled by 8 cubic, periodic and stoichiometric cells of 174 atoms, with no surface and no hydrogen of their own. A learned potential cooled each from a melt, at 10 K/ps from 1,900 to 700 K, at no pressure. r²SCAN relaxed the cells to zero pressure, though a cube keeps a shear stress of about 1 GPa, and aged them: it put a vacancy (neutral, and +2) or a proton at each O, or a hydride beside each metal atom, relaxed, undid that and relaxed again, and kept any form that was over 0.04 eV lower with no O–O or metal–metal bond. A wider search can still find lower ones. A sputtered or ALD film isn't made so, and its structure may differ.", "known_errors": "At three sites in r²SCAN with a whole hole, a 3×3×3 mesh in place of the four k-points changed the cross-section by 1% on average, and moved the edge and peaks by at most 0.1 eV, though a faint peak can come or go. No larger cell was tried, and no second code has repeated a spectrum.", "lab_check": "Six measured peaks of crystalline β-Ga₂O₃, In₂O₃ and Mg(OH)₂ were compared with our nearest ones. On the scale that we had fixed beforehand, from the highest peaks of ZnO and MgO, r²SCAN's with a whole hole were 1.0 eV off on average, or 30% of the peaks' spacing, which misses our bar of 15%. That matched different peaks of MgO, so after seeing the spectra we set the scale here on ZnO alone. On it the miss is 0.5 eV (15%) with a whole hole in either functional, which is no fresh test. Half a hole does as well on the oxides, but gives no separate first peak in the hydroxide. The heights weren't checked, and we found no measured spectrum of a film like these or of a defect.", "series": "O K edges: added H atoms in amorphous Ga–Zn oxide (Ga:Zn = 5:1)", "cell": {"name": "cell 5, site 133", "atoms_with_no_defect": "Ga60 Zn12 O102", "side_Å": 12.83, "film's_density_g/cm³": 5.2}, "charge": "+1", "hydrogen_is": "a hydroxyl", "atoms_within_4_Å_of_the_defect_or_described_below,_by_their_numbers_in_this_cell,_xyz_in_Å": "H 174: 0.00 0.00 0.00; O 116: 0.79 0.09 0.55; O 97: -0.39 1.86 -1.20; Ga 4: 1.35 1.84 -0.37; Zn 69: -0.24 1.10 2.04; O 121: -2.00 0.47 1.48; Ga 45: 1.18 -2.05 1.14; O 132: 1.73 0.29 -1.97; O 114: -0.57 -1.97 1.73; O 74: 0.26 -2.50 -1.06; Ga 31: -2.17 -1.32 0.98; Ga 16: 1.72 -1.51 -1.68; O 133: 0.57 2.71 1.17; O 118: -2.67 -1.31 -0.76; Zn 71: 0.05 0.97 -2.91; Zn 62: -1.39 -1.94 -2.05; O 172: 2.59 -1.99 -0.10; O 138: -0.72 -0.74 -3.41; O 131: 2.18 -1.45 2.64; O 96: 3.10 2.08 0.53; Ga 11: -1.15 3.50 -1.26; O 156: -0.01 0.70 3.86; Ga 46: -3.51 1.43 1.13", "about_this_form": ["The film doesn't go back once this defect is undone, so its changes include a lasting rearrangement."], "O": "atom 116", "is": "a hydroxyl's O", "neighbours_(and_how_many_O_each_metal_has)": "Ga at 2.06 Å (6 O), Zn at 2.07 Å (4 O), Ga at 2.25 Å (5 O); H at 0.971 Å", "from_the_defect_Å": 0.97, "in_the_perfect_film": "Ga at 1.88 Å (5 O), Ga at 2.01 Å (5 O), Zn at 2.02 Å (4 O), Zn at 2.30 Å (4 O)", "moved_from_there_Å": 0.57, "initial-state_shift_in_r²SCAN_eV": 0.65, "of_which_the_change_from_the_perfect_film_eV": 1.25, "absorption_in_the_perfect_film": {"cross-section_in_Mb_at_every_0.5_eV_from_528_eV": {"r²SCAN, whole hole": "0.00 0.00 0.00 0.00 0.00 0.00 0.01 0.05 0.12 0.25 0.46 0.69 0.94 1.06 0.89 0.70 0.73 0.90 0.98 0.99 0.97 0.95 0.92 0.83 0.72 0.60 0.54 0.57 0.53 0.43 0.36 0.32 0.27 0.25 0.26 0.26 0.25 0.26 0.27 0.29 0.31", "r²SCAN, half a hole": "0.00 0.00 0.00 0.00 0.00 0.01 0.04 0.08 0.16 0.26 0.39 0.60 0.84 0.90 0.78 0.73 0.84 0.93 0.94 1.02 1.13 1.19 1.18 1.06 0.92 0.81 0.83 0.92 0.80 0.59 0.47 0.40 0.36 0.34 0.32 0.30 0.30 0.30 0.31 0.32 0.36", "LAK, whole hole": "0.00 0.00 0.00 0.00 0.00 0.00 0.02 0.06 0.13 0.27 0.46 0.69 0.94 1.03 0.87 0.70 0.72 0.86 0.91 0.93 0.92 0.91 0.87 0.77 0.67 0.58 0.53 0.56 0.54 0.44 0.36 0.31 0.26 0.25 0.25 0.25 0.25 0.26 0.27 0.28 0.30"}, "peaks_in_eV_(and_Mb)": {"r²SCAN, whole hole": "534.4 (1.06), 537.2 (0.99), 541.6 (0.57)", "r²SCAN, half a hole": "534.3 (0.91), 538.7 (1.20), 541.5 (0.92)", "LAK, whole hole": "534.4 (1.04), 537.6 (0.93), 541.6 (0.57)"}, "edge_eV": {"r²SCAN, whole hole": 532.49, "r²SCAN, half a hole": 532.45, "LAK, whole hole": 532.44}, "mean_energy_eV": {"r²SCAN, whole hole": 538.57, "r²SCAN, half a hole": 539.0, "LAK, whole hole": 538.55}}, "absorption_with_the_defect": {"cross-section_in_Mb_at_every_0.5_eV_from_528_eV": {"r²SCAN, whole hole": "0.00 0.00 0.00 0.00 0.00 0.00 0.00 0.00 0.00 0.02 0.09 0.23 0.52 0.91 1.23 1.42 1.32 1.05 0.85 0.72 0.70 0.69 0.69 0.83 0.94 0.94 0.85 0.76 0.72 0.71 0.70 0.58 0.44 0.36 0.32 0.31 0.31 0.30 0.29 0.28 0.30", "r²SCAN, half a hole": "0.00 0.00 0.00 0.00 0.00 0.00 0.00 0.00 0.00 0.02 0.05 0.12 0.22 0.37 0.63 1.05 1.26 1.20 1.03 0.87 0.83 0.78 0.83 0.95 1.05 1.12 1.07 0.95 0.95 1.08 1.05 0.85 0.65 0.51 0.44 0.41 0.40 0.37 0.35 0.37 0.37", "LAK, whole hole": "0.00 0.00 0.00 0.00 0.00 0.00 0.00 0.00 0.00 0.03 0.12 0.28 0.60 0.96 1.18 1.32 1.26 1.05 0.84 0.70 0.66 0.65 0.64 0.75 0.88 0.90 0.83 0.74 0.70 0.69 0.70 0.61 0.46 0.37 0.32 0.31 0.30 0.30 0.28 0.28 0.30"}, "peaks_in_eV_(and_Mb)": {"r²SCAN, whole hole": "535.6 (1.42), 540.2 (0.96)", "r²SCAN, half a hole": "536.0 (1.26), 540.6 (1.12), 542.7 (1.10)", "LAK, whole hole": "535.6 (1.33), 540.3 (0.90)"}, "edge_eV": {"r²SCAN, whole hole": 533.55, "r²SCAN, half a hole": 534.11, "LAK, whole hole": 533.43}, "mean_energy_eV": {"r²SCAN, whole hole": 539.3, "r²SCAN, half a hole": 540.16, "LAK, whole hole": 539.28}}, "change_from_the_perfect_film_eV": {"edge": {"r²SCAN, whole hole": 1.07, "r²SCAN, half a hole": 1.66, "LAK, whole hole": 0.99}, "mean energy": {"r²SCAN, whole hole": 0.73, "r²SCAN, half a hole": 1.16, "LAK, whole hole": 0.73}}, "run_times": ["r²SCAN ground state, with core levels and field gradients, in VASP, 2 runs (174 to 175 atoms): 496 to 623 s each on 16 vCPUs (AMD EPYC, Intel Xeon).", "r²SCAN single point with a core hole, and its absorption at that density, in VASP, 2 runs (174 to 175 atoms): 1,843 to 2,606 s each on 16 vCPUs (AMD EPYC, Intel Xeon).", "r²SCAN single point with half a core hole, and its absorption at that density, in VASP, 2 runs (174 to 175 atoms): 1,884 to 2,238 s each on 16 vCPUs (AMD EPYC).", "LAK single point with a core hole, and its absorption at that density, in VASP, 2 runs (174 to 175 atoms): 2,206 to 2,287 s each on 16 vCPUs (AMD EPYC, Intel Xeon).", "LAK ground state, with core levels and field gradients, in VASP, 2 runs (174 to 175 atoms): 611 to 879 s each on 16 vCPUs (AMD EPYC, Intel Xeon)."]}